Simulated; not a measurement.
{"formula": "PSeBr", "space_group": "P2_1/c", "property": "band gap", "method": {"name": "HSE06, without phonons or spin–orbit coupling, but for the values that name the coupling", "program": "dft", "known_error": "In our tests on 150 semiconductors to which it gave 1 to 4 eV, HSE06 missed the measured gap by 0.3 eV on average, and was up to about 1 eV too narrow in ionic ones."}, "notes": ["Coordinates of k are in the reciprocal axes of the conventional cell."], "caution": "The crystal's structure or ground state is in some doubt; see the notes after the results.", "structure": {"cell": {"a": 8.525, "b": 4.321, "c": 12.028, "beta": 131.69}, "sites": [["P", "4e", 0.2153, 0.3132, 0.3682], ["Se", "4e", 0.0883, 0.543, 0.6856], ["Br", "4e", 0.3436, 0.0349, 0.5769]], "relaxed_in": "r²SCAN+rVV10", "starting_structure": "a calculated one, made by putting other elements into a structure from the Materials Project or the Crystallography Open Database and relaxing it with the learned potential PET-OMat"}, "values": {"band_gap_eV": 2.53, "gap_type": "indirect", "valence_top_at": "Γ", "conduction_bottom_at": "zone-boundary point k = (0.5, 0, 0)", "least_direct_gap_eV": 2.7, "least_direct_gap_at": "zone-boundary point k = (0.5, 0, 0)", "band_gap_with_spin_orbit_eV": 2.51}, "ground_state": {"method": "r²SCAN+rVV10", "program": "dft", "energy_above_hull_meV_per_atom": 17, "band_gap_eV": 1.92, "magnetic_order": "none"}, "notes_on_the_results": {"notes": ["The gap with spin–orbit coupling is HSE06's, less the 0.02 eV that the coupling takes from the gap in r²SCAN on this structure.", "The remaining notes are on the crystal's structure and ground state.", "The crystal's relaxation moved far from the starting structure."]}, "run_times": {"this_property": ["HSE06 single point with band energies (12 atoms, 36 k-points, bands at 4 k-points): 19 s on 16 vCPUs (AMD EPYC).", "r²SCAN single point, 2 runs (12 atoms): 9 s (36 k-points) and 22 s (108 k-points) on 4 vCPUs (Intel Xeon).", "r²SCAN single point with band energies (12 atoms, 36 k-points, bands at 86 k-points): 14 s on 16 vCPUs (Intel Xeon).", "r²SCAN single point with band energies (12 atoms, 36 k-points, bands at 21 k-points): 18 s on 4 vCPUs (Intel Xeon).", "r²SCAN+SOC single point with band energies (12 atoms, 36 k-points, with a search for the band edges over many further k-points): 14 s on 16 vCPUs (Intel Xeon).", "Together these used 16 vCPU-minutes.", "Of these, the runs added for a study of the band edges with spin–orbit coupling (methods run: r²SCAN, r²SCAN+SOC) used 11 vCPU-minutes.", "A calculation may also rest on runs that weren't added for it."]}}